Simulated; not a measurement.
{"material": "Pmmn Ag₃Sn(021) on C2/m CuAl(10-1)", "family": "joints between two conductors", "design": {"substrate": "CuAl", "film": "Ag3Sn", "fit": 1}, "method": "One abrupt interface between two stoichiometric slabs in vacuum, at 0 K, with the film strained to the substrate. Indices are on the axes of each space group's standard setting. Each crystal was relaxed beforehand in r²SCAN+rVV10 in VASP. The learned potential PET-MAD ranked its faces and endings, and with D3 chose the arrangement, and but for magnetic metals and some other magnets set the film's thinning and inner displacements and each slab's far face, which DFT holds as they are. r²SCAN+rVV10 in our DFT code (PAW, 480 eV, dipole correction) relaxed up to 6 Å on each side of the interface, and the same atoms of each slab alone, for up to three pairs of endings. The values are those of the pair with the highest work of separation less the cost of its two cuts, which is the potential's less what the bare slabs gain in DFT.", "check_against_measurements": {"summary": "The works were compared with published values for 30 pairs. The 6 pairs of solid elements, whose values rest on estimated surface energies, were 0.27 J/m² off (root mean square), but the 24 of a metal on a carbide, nitride or boride, mostly measured as liquid drops and then raised by 28% (the median by which the solid metals' calculated surface energies exceed their liquids' measured surface tensions), were 1.3 J/m² too high on average, and their differences hardly beat predicting none (1.15 against 1.26 J/m²). The work functions of 41 faces, nearly all of elements, were 0.31 eV off, and 0.11 eV too low on average. Works between other compounds, and the distance, are unchecked. About a fifth of the library was added after this comparison: most of its magnets, ordered alloys and semimetals, every crystal of over 24 atoms, and those with Pr, Nd or a noble gas.", "properties": {"work of separation": {"bar": "missed, with an error in a change of 1.18 J/m², against a bar of 0.45 and 1.44 for predicting no change", "least_change_taken_as_resolved": "1.45 J/m²"}, "contact potential": {"bar": "missed, with an error in a change of 0.41 eV, against a bar of 0.30 and 0.82 for predicting no change", "least_change_taken_as_resolved": "0.45 eV"}}}, "warnings": ["Nothing tests how far the two crystals would react in time, or whether this interface could be grown. Other faces, endings or oxygen contents can give very different values."], "substrate": {"formula": "CuAl", "space_group": "C2/m", "lattice_lengths_A": [11.932, 4.062, 6.834], "face": "(10-1)", "cells_in_the_ending": 1, "outer_planes_before_relaxing": "CuAl, Al at 0.5 Å, Cu₃Al at 1.3 Å, Al at 2.1 Å", "on_the_relaxed_bare_face": "each element's outermost atom lies at a depth of 0.0 Å for Al and 0.2 Å for Cu", "bare_work_function_eV": 4.53}, "film": {"formula": "Ag3Sn", "space_group": "Pmmn", "lattice_lengths_A": [4.764, 6.022, 5.165], "face": "(021)", "cells_in_the_ending": 1, "outer_planes_before_relaxing": "Ag₃Sn, Ag₃Sn at 0.9 Å, Ag₃Sn at 2.6 Å", "on_the_relaxed_bare_face": "each element's outermost atom lies at a depth of 0.0 Å for Sn and 0.2 Å for Ag", "note": "The lattice lengths are the unstrained crystal's, and the bare levels the strained film's.", "bare_work_function_eV": 4.43}, "fit": "2 cells of Ag₃Sn(021) on 3 of CuAl(10-1), with [100] along [101], in 119.4 Å² and 200 atoms; the film is strained by +2.8% and +1.9% in the plane and −2.7% along its normal", "values": {"work_of_separation_J_per_m2": 1.89, "shortest_distance_across_A": 2.5, "contact_potential_eV": -0.09}, "standard_errors": {"contact_potential_eV": 0.08, "shortest_distance_across_A": 0.02}, "definitions": {"work_of_separation_J_per_m2": "The energy to part the interface into two relaxed slabs, with the film still strained.", "shortest_distance_across_A": "The shortest distance between an atom of the substrate and one of the film.", "contact_potential_eV": "The film's work function less the substrate's, on the bare faces that join.", "standard_errors": "Rough allowances for tied endings, a field in a slab, charge in r²SCAN's bands or a semimetal's gap on the k-mesh. They aren't statistical, and leave out the method's own error."}, "search": ["the learned potential PET-MAD, with D3's dispersion, relaxed 30 placings of 3 pairs of endings, and has a work of separation of 2.18 J/m² for this one", "CuAl ends, before relaxing and in one cell of its face, in CuAl, Al at 0.5 Å, Cu₃Al at 1.3 Å, Al at 2.1 Å", "Ag₃Sn ends, before relaxing and in one cell of its face, in Ag₃Sn, Ag₃Sn at 0.9 Å, Ag₃Sn at 2.6 Å"], "other_endings": ["in the same DFT with CuAl ending in Al, CuAl at 0.9 Å, Al at 1.3 Å, Cu₃Al at 2.1 Å, which ranks 0.02 J/m² behind: contact potential +0.08 eV and work of separation 1.88 J/m², with a bare work function of 4.36 eV for CuAl and Ag–Al nearest across (its joined cell's furthest atom, of Ag, moved 1.45 Å; less sure, for a rearranged joined cell and a rearranged bare slab)", "in the same DFT with CuAl ending in Cu, Al at 0.3 Å, Cu₃Al at 1.1 Å, Al at 1.9 Å, which ranks 0.07 J/m² behind: contact potential +0.05 eV and work of separation 1.86 J/m², with a bare work function of 4.39 eV for CuAl and Ag–Cu nearest across (its joined cell's furthest atom, of Sn, moved 1.11 Å)", "another pair of endings ties with the first, in this ranking or in the potential's alone, so its values could have come first"], "bonding": "shortest distance across 2.50 Å (Ag–Cu, the film's atom first); contacts within 1.17 times their covalent radii and 0.7 Å of both atoms' shortest: Ag–Cu 10.1 per nm² at 2.50–3.16 Å, Ag–Al 14.2 per nm² at 2.53–3.00 Å, Sn–Cu 4.2 per nm² at 2.63–3.10 Å, Sn–Al 2.5 per nm² at 2.87–2.99 Å", "structure": {"cell_A": [[0.0, 9.795, 0.0], [-12.187, 0.0, 0.0], [0.0, 0.0, 38.4]], "symbols": "Al Cu Al Cu Cu Al Cu Al Cu Al Al Cu Al Cu Cu Al Cu Al Cu Al Al Cu Al Cu Cu Al Cu Al Cu Al Al Cu Al Cu Cu Al Cu Al Cu Al Al Cu Al Cu Cu Al Cu Al Cu Al Al Cu Al Cu Cu Al Cu Al Cu Al Al Cu Al Cu Cu Al Cu Al Cu Al Al Cu Al Cu Cu Al Cu Al Cu Al Al Cu Al Cu Cu Al Cu Al Cu Al Al Cu Al Cu Cu Al Cu Al Cu Al Al Cu Al Cu Cu Al Cu Al Cu Al Al Cu Al Cu Cu Al Cu Al Cu Al Ag Sn Ag Ag Ag Ag Sn Ag Ag Sn Ag Ag Ag Ag Sn Ag Ag Sn Ag Ag Ag Ag Sn Ag Ag Sn Ag Ag Ag Ag Sn Ag Ag Sn Ag Ag Ag Ag Sn Ag Ag Sn Ag Ag Ag Ag Sn Ag Ag Sn Ag Ag Ag Ag Sn Ag Ag Sn Ag Ag Ag Ag Sn Ag Ag Sn Ag Ag Ag Ag Sn Ag Ag Sn Ag Ag Ag Ag Sn Ag", "substrate_atoms": 120, "positions_from_the_learned_potential_A": [[-4.06, 8.26, 6.63], [-4.06, 1.04, 6.88], [-4.06, 3.6, 7.39], [-6.09, 2.34, 7.76], [-6.09, 4.84, 7.97], [-6.09, 9.75, 7.65], [-6.09, 7.39, 7.96], [-8.12, 6.13, 8.57], [-8.13, 8.74, 9.04], [-8.12, 1.43, 9.27], [-6.09, 3.33, 9.97], [-6.09, 5.99, 10.18], [-6.09, 8.63, 10.47], [-8.13, 7.27, 11.14], [-8.13, 9.79, 11.32], [-8.12, 4.9, 11.21], [-8.12, 2.54, 11.46], [-6.09, 1.21, 12.07], [-6.09, 3.84, 12.38], [-6.09, 6.44, 12.59], [-8.12, 8.28, 13.35], [-4.06, 1.08, 13.56], [-4.06, 3.71, 13.87], [-6.1, 2.37, 14.51], [-6.1, 4.92, 14.65], [-6.1, 0.01, 14.67], [-6.11, 7.44, 14.81], [-8.13, 6.08, 15.51], [-8.12, 8.73, 15.76], [-8.14, 1.52, 15.98], [-6.13, 3.43, 16.69], [-6.09, 6.0, 16.96], [-6.11, 8.62, 17.3], [-8.14, 7.33, 18.0], [-8.13, 0.04, 18.07], [-8.08, 4.96, 18.3], [-8.09, 2.58, 18.13], [-6.07, 1.24, 18.78], [-6.0, 3.76, 19.07], [-6.05, 6.55, 19.35], [-0.0, 8.26, 6.63], [-0.0, 1.04, 6.88], [-0.0, 3.6, 7.39], [-2.03, 2.34, 7.76], [-2.03, 4.84, 7.97], [-2.03, 9.75, 7.65], [-2.03, 7.39, 7.96], [-4.06, 6.13, 8.57], [-4.06, 8.74, 9.04], [-4.06, 1.43, 9.27], [-2.03, 3.33, 9.97], [-2.03, 5.99, 10.18], [-2.03, 8.63, 10.47], [-4.06, 7.27, 11.14], [-4.06, 9.79, 11.32], [-4.06, 4.9, 11.21], [-4.06, 2.54, 11.46], [-2.03, 1.21, 12.07], [-2.03, 3.84, 12.38], [-2.03, 6.44, 12.59], [-4.06, 8.28, 13.35], [-0.0, 1.08, 13.56], [-0.0, 3.71, 13.87], [-2.03, 2.38, 14.5], [-2.03, 4.92, 14.64], [-2.02, 0.02, 14.68], [-2.02, 7.44, 14.8], [-4.06, 6.12, 15.41], [-4.06, 8.75, 15.73], [-4.07, 1.57, 15.95], [-2.01, 3.42, 16.68], [-2.04, 6.01, 16.95], [-2.0, 8.63, 17.29], [-4.05, 7.34, 17.89], [-4.05, 0.06, 17.92], [-4.05, 4.95, 18.0], [-4.06, 2.54, 18.13], [-2.03, 1.23, 18.81], [-2.11, 3.75, 19.08], [-2.03, 6.54, 19.35], [-8.13, 8.26, 6.63], [-8.13, 1.04, 6.88], [-8.12, 3.6, 7.39], [-10.16, 2.34, 7.76], [-10.16, 4.84, 7.97], [-10.16, 9.75, 7.65], [-10.16, 7.39, 7.96], [-12.19, 6.13, 8.57], [-0.0, 8.74, 9.04], [-12.19, 1.43, 9.27], [-10.16, 3.33, 9.97], [-10.16, 5.99, 10.18], [-10.16, 8.63, 10.47], [-0.0, 7.27, 11.14], [-0.0, 9.79, 11.32], [-12.19, 4.9, 11.21], [-0.0, 2.54, 11.46], [-10.16, 1.21, 12.07], [-10.16, 3.84, 12.38], [-10.16, 6.44, 12.59], [0.0, 8.28, 13.35], [-8.12, 1.08, 13.56], [-8.12, 3.71, 13.87], [-10.16, 2.37, 14.48], [-10.16, 4.93, 14.64], [-10.15, 0.0, 14.66], [-10.15, 7.43, 14.82], [-12.18, 6.1, 15.49], [-12.18, 8.73, 15.76], [-12.17, 1.53, 15.97], [-10.14, 3.47, 16.62], [-10.16, 5.97, 17.01], [-10.15, 8.59, 17.24], [-12.16, 7.35, 18.02], [-12.17, 0.05, 18.04], [-0.07, 4.95, 18.19], [-0.05, 2.57, 18.11], [-10.15, 1.36, 18.49], [-10.2, 3.81, 18.96], [-10.22, 6.36, 19.42], [-8.56, 2.33, 31.48], [-2.47, 2.33, 31.77], [-5.46, 2.33, 31.49], [-11.63, 2.33, 31.47], [-0.94, 4.78, 30.93], [-6.98, 4.78, 30.9], [-10.11, 4.78, 31.12], [-3.98, 4.78, 30.93], [-0.96, 2.33, 29.13], [-6.99, 2.33, 29.11], [-10.1, 2.33, 29.06], [-3.93, 2.33, 29.1], [-5.46, 4.78, 28.34], [-11.55, 4.77, 28.4], [-2.45, 4.78, 28.38], [-8.63, 4.77, 28.41], [-5.46, 2.33, 26.64], [-11.57, 2.32, 26.62], [-2.46, 2.33, 26.63], [-8.56, 2.33, 26.62], [-10.04, 4.78, 25.81], [-3.95, 4.78, 25.81], [-7.03, 4.78, 25.82], [-0.96, 4.77, 25.8], [-10.01, 2.31, 23.9], [-3.95, 2.18, 24.01], [-7.05, 2.25, 23.99], [-0.89, 2.19, 23.98], [-2.44, 4.59, 23.35], [-8.46, 4.79, 23.54], [-11.68, 4.74, 23.48], [-5.47, 4.62, 23.38], [-2.36, 2.12, 21.39], [-8.52, 1.96, 21.0], [-11.73, 1.87, 20.71], [-5.59, 2.13, 21.36], [-7.18, 4.72, 21.08], [-0.62, 4.61, 20.92], [-3.99, 4.55, 20.86], [-10.02, 4.43, 21.36], [-8.56, 7.23, 31.48], [-2.47, 7.23, 31.77], [-5.46, 7.23, 31.49], [-11.63, 7.23, 31.47], [-0.94, 9.68, 30.93], [-6.98, 9.68, 30.9], [-10.11, 9.68, 31.12], [-3.98, 9.68, 30.93], [-0.96, 7.22, 29.13], [-6.99, 7.23, 29.11], [-10.1, 7.22, 29.06], [-3.93, 7.23, 29.1], [-5.46, 9.68, 28.34], [-11.55, 9.67, 28.4], [-2.45, 9.68, 28.38], [-8.63, 9.67, 28.41], [-5.46, 7.23, 26.64], [-11.57, 7.22, 26.62], [-2.46, 7.22, 26.63], [-8.56, 7.22, 26.62], [-10.04, 9.68, 25.81], [-3.95, 9.68, 25.81], [-7.03, 9.68, 25.82], [-0.96, 9.67, 25.8], [-10.06, 7.31, 24.15], [-3.93, 7.23, 24.18], [-7.03, 7.3, 24.18], [-0.88, 7.3, 24.15], [-2.39, 9.63, 23.17], [-8.54, 9.7, 23.16], [-11.53, 9.72, 22.96], [-5.55, 9.65, 23.1], [-2.41, 7.05, 21.79], [-8.58, 7.13, 21.71], [-11.62, 7.08, 21.64], [-5.46, 7.08, 21.79], [-7.06, 9.12, 20.46], [-0.95, 9.1, 20.43], [-3.98, 9.27, 20.48], [-10.15, 9.01, 20.02]], "relaxed_positions_A": [[-4.06, 8.26, 6.63], [-4.06, 1.04, 6.88], [-4.06, 3.6, 7.39], [-6.09, 2.34, 7.76], [-6.09, 4.84, 7.97], [-6.09, 9.75, 7.65], [-6.09, 7.39, 7.96], [-8.12, 6.13, 8.57], [-8.13, 8.74, 9.04], [-8.12, 1.43, 9.27], [-6.09, 3.33, 9.97], [-6.09, 5.99, 10.18], [-6.09, 8.63, 10.47], [-8.13, 7.27, 11.14], [-8.13, 9.79, 11.32], [-8.12, 4.9, 11.21], [-8.12, 2.54, 11.46], [-6.09, 1.21, 12.07], [-6.09, 3.84, 12.38], [-6.09, 6.44, 12.59], [-8.12, 8.28, 13.35], [-4.06, 1.08, 13.56], [-4.06, 3.71, 13.87], [-6.09, 2.39, 14.54], [-6.1, 4.92, 14.66], [-6.1, 0.01, 14.68], [-6.11, 7.43, 14.81], [-8.13, 6.08, 15.53], [-8.12, 8.72, 15.78], [-8.12, 1.51, 16.01], [-6.13, 3.43, 16.74], [-6.08, 6.02, 16.98], [-6.1, 8.63, 17.34], [-8.13, 7.32, 17.98], [-8.12, 0.03, 18.1], [-8.08, 4.95, 18.34], [-8.08, 2.56, 18.14], [-6.06, 1.25, 18.84], [-6.0, 3.73, 19.14], [-6.07, 6.53, 19.39], [-0.0, 8.26, 6.63], [-0.0, 1.04, 6.88], [-0.0, 3.6, 7.39], [-2.03, 2.34, 7.76], [-2.03, 4.84, 7.97], [-2.03, 9.75, 7.65], [-2.03, 7.39, 7.96], [-4.06, 6.13, 8.57], [-4.06, 8.74, 9.04], [-4.06, 1.43, 9.27], [-2.03, 3.33, 9.97], [-2.03, 5.99, 10.18], [-2.03, 8.63, 10.47], [-4.06, 7.27, 11.14], [-4.06, 9.79, 11.32], [-4.06, 4.9, 11.21], [-4.06, 2.54, 11.46], [-2.03, 1.21, 12.07], [-2.03, 3.84, 12.38], [-2.03, 6.44, 12.59], [-4.06, 8.28, 13.35], [0.0, 1.08, 13.56], [0.0, 3.71, 13.87], [-2.04, 2.39, 14.54], [-2.02, 4.92, 14.66], [-2.02, 0.01, 14.68], [-2.02, 7.44, 14.8], [-4.06, 6.12, 15.44], [-4.06, 8.73, 15.76], [-4.07, 1.56, 15.96], [-2.02, 3.43, 16.73], [-2.04, 6.03, 16.97], [-2.01, 8.63, 17.32], [-4.05, 7.35, 17.95], [-4.05, 0.07, 17.95], [-4.06, 4.95, 18.06], [-4.05, 2.54, 18.13], [-2.04, 1.24, 18.89], [-2.12, 3.74, 19.16], [-2.01, 6.52, 19.39], [-8.13, 8.26, 6.63], [-8.13, 1.04, 6.88], [-8.12, 3.6, 7.39], [-10.16, 2.34, 7.76], [-10.16, 4.84, 7.97], [-10.16, 9.75, 7.65], [-10.16, 7.39, 7.96], [-12.19, 6.13, 8.57], [-0.0, 8.74, 9.04], [-12.19, 1.43, 9.27], [-10.16, 3.33, 9.97], [-10.16, 5.99, 10.18], [-10.16, 8.63, 10.47], [-0.0, 7.27, 11.14], [-0.0, 9.79, 11.32], [-12.19, 4.9, 11.21], [-0.0, 2.54, 11.46], [-10.16, 1.21, 12.07], [-10.16, 3.84, 12.38], [-10.16, 6.44, 12.59], [0.0, 8.28, 13.35], [-8.12, 1.08, 13.56], [-8.12, 3.71, 13.87], [-10.16, 2.38, 14.52], [-10.15, 4.93, 14.66], [-10.15, 0.0, 14.69], [-10.15, 7.43, 14.83], [-12.18, 6.1, 15.52], [-12.18, 8.73, 15.78], [-12.19, 1.53, 16.0], [-10.13, 3.47, 16.67], [-10.16, 5.98, 17.03], [-10.15, 8.57, 17.3], [-12.17, 7.34, 18.02], [-12.19, 0.06, 18.06], [-0.07, 4.95, 18.21], [-0.06, 2.57, 18.14], [-10.16, 1.35, 18.5], [-10.2, 3.79, 19.03], [-10.21, 6.36, 19.46], [-8.54, 2.35, 31.56], [-2.45, 2.35, 31.85], [-5.44, 2.35, 31.57], [-11.61, 2.35, 31.54], [-0.92, 4.79, 31.01], [-6.96, 4.79, 30.97], [-10.09, 4.8, 31.2], [-3.95, 4.8, 31.01], [-0.94, 2.34, 29.21], [-6.97, 2.34, 29.18], [-10.08, 2.34, 29.14], [-3.91, 2.35, 29.17], [-5.44, 4.79, 28.42], [-11.53, 4.79, 28.48], [-2.43, 4.79, 28.46], [-8.61, 4.79, 28.48], [-5.44, 2.35, 26.71], [-11.55, 2.34, 26.7], [-2.44, 2.34, 26.71], [-8.54, 2.34, 26.7], [-10.02, 4.8, 25.89], [-3.93, 4.79, 25.88], [-7.01, 4.8, 25.89], [-0.94, 4.79, 25.88], [-9.99, 2.34, 23.96], [-3.95, 2.19, 24.04], [-7.05, 2.27, 24.1], [-0.89, 2.22, 24.02], [-2.43, 4.62, 23.4], [-8.42, 4.82, 23.59], [-11.69, 4.75, 23.54], [-5.47, 4.64, 23.42], [-2.33, 2.1, 21.46], [-8.6, 1.97, 20.97], [-11.73, 1.87, 20.73], [-5.69, 2.12, 21.47], [-7.21, 4.72, 21.12], [-0.58, 4.62, 20.94], [-4.04, 4.51, 20.89], [-10.01, 4.43, 21.44], [-8.54, 7.24, 31.56], [-2.45, 7.25, 31.85], [-5.44, 7.24, 31.57], [-11.61, 7.24, 31.54], [-0.92, 9.69, 31.01], [-6.96, 9.69, 30.97], [-10.09, 9.69, 31.2], [-3.95, 9.69, 31.01], [-0.94, 7.24, 29.21], [-6.97, 7.24, 29.18], [-10.08, 7.24, 29.14], [-3.91, 7.24, 29.17], [-5.44, 9.69, 28.42], [-11.53, 9.68, 28.48], [-2.43, 9.69, 28.46], [-8.61, 9.69, 28.48], [-5.44, 7.25, 26.71], [-11.55, 7.23, 26.7], [-2.44, 7.24, 26.71], [-8.54, 7.24, 26.7], [-10.02, 9.7, 25.89], [-3.93, 9.69, 25.88], [-7.01, 9.7, 25.89], [-0.94, 9.68, 25.88], [-10.05, 7.31, 24.2], [-3.93, 7.22, 24.22], [-7.02, 7.31, 24.24], [-0.88, 7.3, 24.19], [-2.38, 9.63, 23.3], [-8.51, 9.7, 23.26], [-11.54, 9.74, 23.01], [-5.52, 9.66, 23.2], [-2.41, 7.08, 21.83], [-8.57, 7.15, 21.72], [-11.62, 7.08, 21.69], [-5.49, 7.11, 21.82], [-7.08, 9.24, 20.59], [-0.93, 9.11, 20.47], [-3.97, 9.25, 20.51], [-10.17, 9.02, 20.07]], "largest_force_eV_per_A": 0.044}, "run_times": ["structure search with the learned potential PET-MAD and D3 (200 atoms): 402 s on 16 vCPUs (Intel Xeon).", "r²SCAN+rVV10 relaxation of a slab in our DFT code, 7 runs (80 to 200 atoms): 128 to 1,552 s each on 16 vCPUs (Intel Xeon).", "r²SCAN+rVV10 single point of a slab in our DFT code, 3 runs (200 atoms): 296 to 404 s each on 60 vCPUs (AMD EPYC, Intel Xeon).", "r²SCAN+rVV10 single point of a slab in our DFT code, 4 runs (80 to 120 atoms): 118 to 461 s each on 16 vCPUs (AMD EPYC, Intel Xeon)."]}